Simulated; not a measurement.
{"series": "Ions by the loss of X from TiBr2X, in the gas", "what_changes": "the ligand X", "about": "These values are gathered from the members' own records, and the series may have further members that aren't given here. A pair of members is compared in the methods that have both. The methods disagree on it if two put it in opposite orders, each by more than any stated margin, and it's otherwise too close to tell if one is within that margin. Signs are counted likewise. A percentage is null where the mean size is within the margin. Agreement between methods doesn't show that they're right.", "quantities": [{"quantity": "the threshold at 0 K of dissociative attachment, with the electron on what is lost, in eV", "methods_and_checks": ["A threshold is the least energy that an electron has to bring for the parts at rest, with no barrier or resonance calculated, and a negative one means that the step gives out energy. Single points in PySCF, in a triple-zeta basis with diffuse functions (quadruple zeta for CCSD(T)), on ωB97X-D3(BJ) structures, with a shared spin–orbit shift and, unless the value is vertical, zero-point energy. A member may never have been made. Each ion has the lowest form that any start reached. Other isomers weren't searched for, and may lie lower. Thresholds of attachment aren't checked against measurements."], "members": [{"member": "e⁻ + TiCpBr2 → TiBr2 + Cp⁻ (X = Cp)", "ωB97M-V": 2.12, "PBE0-D3(BJ)": 2.25, "r²SCAN-D4": 2.33, "B2GP-PLYP-D3(BJ)": 2.31, "CCSD(T)": 2.47}, {"member": "e⁻ + TiClBr2 → TiBr2 + Cl⁻ (X = Cl)", "ωB97M-V": 0.72, "PBE0-D3(BJ)": 0.89, "r²SCAN-D4": 1.08, "B2GP-PLYP-D3(BJ)": 0.93, "CCSD(T)": 0.98}, {"member": "e⁻ + TiBr3 → TiBr2 + Br⁻ (X = Br)", "ωB97M-V": 0.32, "PBE0-D3(BJ)": 0.5, "r²SCAN-D4": 0.68, "B2GP-PLYP-D3(BJ)": 0.58, "CCSD(T)": 0.56}], "agreement": {"margin": 0.05, "all methods": {"on_each_member's_sign": {"agree": 3, "disagree": 0}, "on_each_pair's_order": {"agree": 3, "disagree": 0}}, "PBE0-D3(BJ) against ωB97M-V": {"on_each_member's_sign": {"agree": 3, "disagree": 0}, "on_each_pair's_order": {"agree": 3, "disagree": 0}, "mean_difference": 0.16, "mean_absolute_difference_as_percent_of_the_mean_size": 15.2, "mean_absolute_difference_in_changes_between_members_as_percent_of_their_mean_size": 2.8}, "r²SCAN-D4 against ωB97M-V": {"on_each_member's_sign": {"agree": 3, "disagree": 0}, "on_each_pair's_order": {"agree": 3, "disagree": 0}, "mean_difference": 0.31, "mean_absolute_difference_as_percent_of_the_mean_size": 29.4, "mean_absolute_difference_in_changes_between_members_as_percent_of_their_mean_size": 8.3}, "B2GP-PLYP-D3(BJ) against ωB97M-V": {"on_each_member's_sign": {"agree": 3, "disagree": 0}, "on_each_pair's_order": {"agree": 3, "disagree": 0}, "mean_difference": 0.22, "mean_absolute_difference_as_percent_of_the_mean_size": 20.9, "mean_absolute_difference_in_changes_between_members_as_percent_of_their_mean_size": 3.9}, "CCSD(T) against ωB97M-V": {"on_each_member's_sign": {"agree": 3, "disagree": 0}, "on_each_pair's_order": {"agree": 3, "disagree": 0}, "mean_difference": 0.283, "mean_absolute_difference_as_percent_of_the_mean_size": 26.9, "mean_absolute_difference_in_changes_between_members_as_percent_of_their_mean_size": 6.1}}}, {"quantity": "the threshold at 0 K of dissociative ionisation, in eV", "methods_and_checks": ["A threshold is the least energy that an electron has to bring for the parts at rest, with no barrier or resonance calculated, and a negative one means that the step gives out energy. Single points in PySCF, in a triple-zeta basis with diffuse functions (quadruple zeta for CCSD(T)), on ωB97X-D3(BJ) structures, with a shared spin–orbit shift and, unless the value is vertical, zero-point energy. A member may never have been made. Each ion has the lowest form that any start reached. Other isomers weren't searched for, and may lie lower. The check that follows covers only the members that are marked as within it. On 16 measured thresholds of dissociative ionisation (of halomethanes, three hydrides and three carbonyls), ωB97M-V is off by a mean of 0.25 eV (2.1%), which passes the limit of 3% that was set beforehand, as do its trends."], "members": [{"member": "e⁻ + TiCpBr2 → TiBr2⁺ + Cp + 2 e⁻ (X = Cp)", "ωB97M-V": 12.01, "PBE0-D3(BJ)": 11.95, "r²SCAN-D4": 11.83, "B2GP-PLYP-D3(BJ)": 12.12, "CCSD(T)": 12.28}, {"member": "e⁻ + TiClBr2 → TiBr2⁺ + Cl + 2 e⁻ (X = Cl)", "ωB97M-V": 12.42, "PBE0-D3(BJ)": 12.38, "r²SCAN-D4": 12.46, "B2GP-PLYP-D3(BJ)": 12.4, "CCSD(T)": 12.5}, {"member": "e⁻ + TiBr3 → TiBr2⁺ + Br + 2 e⁻ (X = Br)", "ωB97M-V": 11.66, "PBE0-D3(BJ)": 11.73, "r²SCAN-D4": 11.82, "B2GP-PLYP-D3(BJ)": 11.78, "CCSD(T)": 11.82}], "agreement": {"margin": 0.05, "all methods": {"on_each_member's_sign": {"agree": 3, "disagree": 0}, "on_each_pair's_order": {"agree": 2, "disagree": 0, "too_close_to_tell": 1}}, "PBE0-D3(BJ) against ωB97M-V": {"on_each_member's_sign": {"agree": 3, "disagree": 0}, "on_each_pair's_order": {"agree": 3, "disagree": 0}, "mean_difference": -0.01, "mean_absolute_difference_as_percent_of_the_mean_size": 0.5, "mean_absolute_difference_in_changes_between_members_as_percent_of_their_mean_size": 17.1}, "r²SCAN-D4 against ωB97M-V": {"on_each_member's_sign": {"agree": 3, "disagree": 0}, "on_each_pair's_order": {"agree": 2, "disagree": 0, "too_close_to_tell": 1}, "mean_difference": 0.00667, "mean_absolute_difference_as_percent_of_the_mean_size": 1.1, "mean_absolute_difference_in_changes_between_members_as_percent_of_their_mean_size": 44.7}, "B2GP-PLYP-D3(BJ) against ωB97M-V": {"on_each_member's_sign": {"agree": 3, "disagree": 0}, "on_each_pair's_order": {"agree": 3, "disagree": 0}, "mean_difference": 0.07, "mean_absolute_difference_as_percent_of_the_mean_size": 0.7, "mean_absolute_difference_in_changes_between_members_as_percent_of_their_mean_size": 18.4}, "CCSD(T) against ωB97M-V": {"on_each_member's_sign": {"agree": 3, "disagree": 0}, "on_each_pair's_order": {"agree": 3, "disagree": 0}, "mean_difference": 0.17, "mean_absolute_difference_as_percent_of_the_mean_size": 1.4, "mean_absolute_difference_in_changes_between_members_as_percent_of_their_mean_size": 25.0}}}, {"quantity": "the threshold at 0 K of dissociative attachment, with the electron on what remains, in eV", "methods_and_checks": ["A threshold is the least energy that an electron has to bring for the parts at rest, with no barrier or resonance calculated, and a negative one means that the step gives out energy. Single points in PySCF, in a triple-zeta basis with diffuse functions (quadruple zeta for CCSD(T)), on ωB97X-D3(BJ) structures, with a shared spin–orbit shift and, unless the value is vertical, zero-point energy. A member may never have been made. Each ion has the lowest form that any start reached. Other isomers weren't searched for, and may lie lower. Thresholds of attachment aren't checked against measurements."], "members": [{"member": "e⁻ + TiCpBr2 → TiBr2⁻ + Cp (X = Cp)", "note": "The methods disagree on the spin of TiBr2⁻: in CCSD(T) the doublet, at the neutral's structure, is 0.09 eV below the relaxed quartet that is given, in electronic energy. The methods disagree on the spin of TiBr2⁻: the doublet is lower in ωB97M-V, by up to 0.08 eV. The relaxed TiBr2⁻ is taken as the quartet in every method. ωB97M-V is 0.47 eV from CCSD(T) for this value, so the main value is unsure.", "ωB97M-V": 2.5, "PBE0-D3(BJ)": 2.49, "r²SCAN-D4": 2.49, "B2GP-PLYP-D3(BJ)": 2.8, "CCSD(T)": 2.97}, {"member": "e⁻ + TiClBr2 → TiBr2⁻ + Cl (X = Cl)", "note": "The methods disagree on the spin of TiBr2⁻: in CCSD(T) the doublet, at the neutral's structure, is 0.09 eV below the relaxed quartet that is given, in electronic energy. The methods disagree on the spin of TiBr2⁻: the doublet is lower in ωB97M-V, by up to 0.08 eV. The relaxed TiBr2⁻ is taken as the quartet in every method.", "ωB97M-V": 2.9, "PBE0-D3(BJ)": 2.92, "r²SCAN-D4": 3.12, "B2GP-PLYP-D3(BJ)": 3.09, "CCSD(T)": 3.19}, {"member": "e⁻ + TiBr3 → TiBr2⁻ + Br (X = Br)", "note": "The methods disagree on the spin of TiBr2⁻: in CCSD(T) the doublet, at the neutral's structure, is 0.09 eV below the relaxed quartet that is given, in electronic energy. The methods disagree on the spin of TiBr2⁻: the doublet is lower in ωB97M-V, by up to 0.08 eV. The relaxed TiBr2⁻ is taken as the quartet in every method. ωB97M-V is 0.37 eV from CCSD(T) for this value, so the main value is unsure.", "ωB97M-V": 2.14, "PBE0-D3(BJ)": 2.27, "r²SCAN-D4": 2.48, "B2GP-PLYP-D3(BJ)": 2.46, "CCSD(T)": 2.51}], "agreement": {"margin": 0.05, "all methods": {"on_each_member's_sign": {"agree": 3, "disagree": 0}, "on_each_pair's_order": {"agree": 2, "disagree": 0, "too_close_to_tell": 1}}, "PBE0-D3(BJ) against ωB97M-V": {"on_each_member's_sign": {"agree": 3, "disagree": 0}, "on_each_pair's_order": {"agree": 3, "disagree": 0}, "mean_difference": 0.0467, "mean_absolute_difference_as_percent_of_the_mean_size": 2.1, "mean_absolute_difference_in_changes_between_members_as_percent_of_their_mean_size": 18.4}, "r²SCAN-D4 against ωB97M-V": {"on_each_member's_sign": {"agree": 3, "disagree": 0}, "on_each_pair's_order": {"agree": 2, "disagree": 0, "too_close_to_tell": 1}, "mean_difference": 0.183, "mean_absolute_difference_as_percent_of_the_mean_size": 7.6, "mean_absolute_difference_in_changes_between_members_as_percent_of_their_mean_size": 46.1}, "B2GP-PLYP-D3(BJ) against ωB97M-V": {"on_each_member's_sign": {"agree": 3, "disagree": 0}, "on_each_pair's_order": {"agree": 3, "disagree": 0}, "mean_difference": 0.27, "mean_absolute_difference_as_percent_of_the_mean_size": 10.7, "mean_absolute_difference_in_changes_between_members_as_percent_of_their_mean_size": 17.1}, "CCSD(T) against ωB97M-V": {"on_each_member's_sign": {"agree": 3, "disagree": 0}, "on_each_pair's_order": {"agree": 3, "disagree": 0}, "mean_difference": 0.377, "mean_absolute_difference_as_percent_of_the_mean_size": 15.0, "mean_absolute_difference_in_changes_between_members_as_percent_of_their_mean_size": 23.7}}}]}